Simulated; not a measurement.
{"film": "amorphous Si₄O₅N₂", "guest": "Ti", "charge": "0", "method": "Plane-wave PAW DFT in our DFT code, at Γ, in fixed periodic cells with one added atom of the guest. Many starts were proposed by a learned potential, and r²SCAN found every structure here, with a cutoff of 330 eV, coarse grids and a held total spin. Energies are single points at those structures, with a free spin and the program's search for lower electronic states, in r²SCAN, r²SCAN+rVV10 and PBEsol at 570 eV, and in HSE06 and DD-PBE0 at 510 eV. (The cutoffs are smooth, and the program's warnings quote their upper ends, 10% higher.) Another method may prefer another site, spin or path than r²SCAN's. DD-PBE0 is PBE0 with 1/ε∞ of exact exchange, here 0.39. A full shell with a wide gap was tested for a magnetic state only in r²SCAN. There is no spin–orbit coupling, and no thermal or zero-point term. A cell's highest filled and lowest empty Kohn–Sham levels are given where they lie at the guest, shifted for its images, which can put them outside the gap.", "cells": "The film is modelled by 6 periodic cells, with no surface, which were chosen from 32 for a low energy, a wide gap and few dangling bonds. First learned NEP potentials quenched them from the melt at a median rate of about 4 K/ps and a chosen density, with springs against gas molecules, and the learned PET-MAD-S 1.6 annealed those. r²SCAN, in an earlier build of our DFT code, then aged each by keeping whichever of over 100 local disturbances lowered it, and r²SCAN+rVV10 relaxed it to zero stress. This record uses 2 of them.", "check_against_measurements": "This film and charge haven't been checked. In the method's main check, which it missed, singly charged ions' barriers in SiO₂ and As₂Se₃ were about a quarter too low. Six looser comparisons were from 56% too low to 31% too high, and four disputed or doubtful measurements were missed by factors of 2 to 9.", "known_errors": "Cells' barriers scatter by a median 21% of their mean. A missed chain leaves a barrier too high, and a missed site too low. Searched twice as hard from another seed, 11 barriers under 2.8 eV moved by a mean of 7% (37% at worst). Higher ones are usually too high: 11 moved by a mean of 12% (39% at worst), mostly downwards. The RPA, at r²SCAN's structures, differed from 113 full shells' barriers by a mean of 4%, and VASP's r²SCAN from 14 barriers by 1%. In cells four times as large, 9 barriers at charge +1 moved by a mean of 1.4%, and 3 other saddles weren't found again. Real films have rarer and deeper traps, and other defects, than a few small cells do.", "film_alone": {"atoms_in_a_cell": {"N": 20, "O": 50, "Si": 40}, "density_g_per_cm3": 2.5, "r²SCAN_permittivity_at_Γ_as_a_median_of_three_cells": {"static": 4.71, "optical": 2.55}, "gap_at_Γ_eV": {"r²SCAN": 4.7, "r²SCAN+rVV10": 4.6, "PBEsol": 4.09, "HSE06": 5.65, "DD-PBE0": 7.7}}, "definitions": "A cell's barrier is the highest top on the lowest chain of hops found that takes the guest from its lowest site to a site at least 10 Å away, and counts from the lowest site. The search, in r²SCAN, pulled the guest from the low sites in many directions, ran elastic bands between some of them, converged the saddles that mattered, and relaxed to both sides of each. The other methods were run only at the first site and r²SCAN's one or two highest tops, so they can miss their own highest. It's that atom's own barrier, with no field and no other defect. The charge is the whole cell's, and the barrier has no correction for its images. The film's strain energy is that of its atoms as they stand, with the guest taken away, over the untouched film. Its lasting change compares the last site with the first, each emptied and relaxed. Two of the film's atoms count as bonded up to 0.33 Å over their covalent radii's sum, unless both are Si, Ge, B or P and they share two or more N, O or C neighbours. A bond is listed as broken or made only if their distance also changes by over 0.5 Å, and a metal's contacts with metals, Si or Ge aren't listed.", "this_charge's_mean_energy_over_the_stablest_at_mid-gap_eV": {"r²SCAN": 0.0, "HSE06": 0.0}, "mean_barrier_eV": {"r²SCAN": 2.84, "r²SCAN+rVV10": 2.81, "PBEsol": 2.54, "HSE06": 2.84, "DD-PBE0": 2.84}, "methods_spread_percent_of_r²SCAN's": 11, "methods_agree_on_the_cells'_order": true, "rates": {"about": "log₁₀ of the rate a second of such a move, from each method's mean barrier, with an assumed prefactor of 10¹³ a second, no field, and the film and the charge unchanged. An error of 0.2 eV is 1.5 powers of ten at 400 °C.", "100 °C": {"r²SCAN": -25.4, "r²SCAN+rVV10": -25.0, "PBEsol": -21.3, "HSE06": -25.4, "DD-PBE0": -25.4, "r²SCAN's_slowest_and_fastest_cells": [-32.1, -18.5]}, "400 °C": {"r²SCAN": -8.3, "r²SCAN+rVV10": -8.0, "PBEsol": -6.0, "HSE06": -8.3, "DD-PBE0": -8.3, "r²SCAN's_slowest_and_fastest_cells": [-12.0, -4.4]}}, "by_cell": {"cell 1": {"search": "167 pulls and 10 bands met 85 sites and 6 converged saddles, in 4,663 force calls, of which the last 3,960 gained little or nothing.", "barrier_eV": {"r²SCAN": 2.33, "r²SCAN+rVV10": 2.31, "PBEsol": 2.0, "HSE06": 2.4, "DD-PBE0": 2.44}, "r²SCAN": {"lowest_site": {"film's_bonds_changed": {"broken": {"Si–N": 1}, "made": {"Si–Si": 1}}, "neighbours_Å": "N 2.02, O 2.17, O 2.31, N 2.81", "guest's_Bader_charge_e": 1.5, "cell's_moment_μB": 2.0, "guest's_Hirshfeld_moment_μB": 1.81, "highest_filled_level": {"over_the_film's_valence_edge_eV": 2.11, "share_on_the_guest": 0.83}, "lowest_empty_level": {"over_the_film's_valence_edge_eV": 3.55, "share_on_the_guest": 0.86}, "film's_strain_energy_eV": 5.82, "atoms_within_3.6_Å_of_the_guest_xyz": "N -0.21 -1.93 0.55; O -1.84 0.95 -0.67; O 0.30 -0.23 2.27; N -0.27 0.78 -2.68; Si -0.35 -1.80 2.26; O -2.69 -0.08 1.52; Si -1.97 1.01 -2.33; Si -3.16 0.84 0.33; Si -1.26 -3.07 -0.11; O 3.04 1.60 0.57; Si 1.44 0.51 3.17"}, "highest_top": {"distance_from_the_lowest_site_Å": 9.2, "film's_bonds_changed_since_then": "none", "neighbours_Å": "O 2.02, O 2.12, O 2.12, O 2.50, Si 2.63, N 2.64, O 2.69", "guest's_Bader_charge_e": 1.57, "cell's_moment_μB": 2.0, "guest's_Hirshfeld_moment_μB": 1.57, "highest_filled_level": {"over_the_film's_valence_edge_eV": 2.32, "share_on_the_guest": 0.73}, "lowest_empty_level": {"over_the_film's_valence_edge_eV": 3.59, "share_on_the_guest": 0.79}, "film's_strain_energy_eV": 7.27, "atoms_within_3.6_Å_of_the_guest_xyz": "O -0.14 -2.02 -0.06; O 1.90 -0.64 -0.70; O 0.75 1.55 -1.24; O -2.36 0.11 0.83; Si 0.41 2.51 0.17; Si -1.79 1.75 0.79; N 1.40 1.77 1.37; O -0.27 -0.90 -2.52; Si 2.28 0.82 -1.52; Si -0.13 -2.34 -1.71; O -2.11 1.76 -0.93; O -1.04 1.34 2.36; O -1.12 -1.53 2.39; Si -0.44 -2.68 1.47; Si 0.40 1.95 2.79; Si -2.62 -0.86 2.13; Si 2.60 -2.12 -1.05"}, "hops": [{"top_eV": 1.42, "neighbours_at_the_top_Å": "N 2.29, O 2.38, O 2.62, O 2.81", "next_site_eV": 1.12, "neighbours_there_Å": "O 2.04, O 2.17, N 2.31, O 2.38", "guest_moves_Å": 4.2, "film's_largest_move_Å": 0.4, "lesser_sites_passed": 2}, {"top_eV": 1.97, "neighbours_at_the_top_Å": "O 1.89, O 2.03", "next_site_eV": 0.86, "neighbours_there_Å": "O 1.97, O 2.14, O 2.16, O 2.22, O 2.24", "guest_moves_Å": 3.8, "film's_largest_move_Å": 0.4, "lesser_sites_passed": 1}, {"top_eV": 2.33, "neighbours_at_the_top_Å": "O 2.02, O 2.12, O 2.12, O 2.50, Si 2.63, N 2.64, O 2.69", "next_site_eV": 1.11, "neighbours_there_Å": "O 2.14, N 2.18, O 2.20, O 2.28, O 2.49", "guest_moves_Å": 2.8, "film's_largest_move_Å": 0.5, "lesser_sites_passed": 1}], "film's_bonds_changed_at_the_end": "none", "lasting_change_in_the_film_eV": 0.0}}, "cell 2": {"search": "7 paths that a learned potential proposed, 2083 pulls (640 of them drawing together atoms of the film that had lost a bond) and 30 bands met 408 sites and 136 converged saddles, in 62,477 force calls, of which the last 7,471 gained little or nothing.", "barrier_eV": {"r²SCAN": 3.34, "r²SCAN+rVV10": 3.31, "PBEsol": 3.07, "HSE06": 3.28, "DD-PBE0": 3.24}, "r²SCAN": {"lowest_site": {"film's_bonds_changed": {"broken": {"Si–N": 3, "Si–O": 3}, "made": {"Si–O": 2, "Si–Si": 2}}, "neighbours_Å": "O 1.80, N 1.88, N 1.93, N 2.03", "cell's_moment_μB": 0, "lowest_empty_level": {"over_the_film's_valence_edge_eV": 2.46, "share_on_the_guest": 0.74}, "film's_strain_energy_eV": 11.61, "atoms_within_3.6_Å_of_the_guest_xyz": "O 1.27 0.23 -1.25; N -1.39 -0.47 -1.17; N -1.15 1.54 0.17; N 0.85 -0.98 1.56; Si -2.16 1.07 -1.10; Si 2.10 -0.05 2.30; Si -1.52 2.16 1.67; Si -1.29 -1.35 -2.60; O -1.20 1.03 2.80; Si 0.31 -2.49 2.16; Si 2.45 -0.16 -2.30; O 0.05 -2.25 -2.62; O 3.21 0.36 1.23; O 1.43 1.31 2.89"}, "highest_top": {"distance_from_the_lowest_site_Å": 1.0, "film's_bonds_changed_since_then": {"broken": {"Si–O": 2, "Si–Si": 1}, "made": {"Si–N": 1, "Si–O": 3}}, "neighbours_Å": "O 1.86, N 1.93, N 1.95, O 2.61, Si 2.64", "guest's_Bader_charge_e": 1.9, "cell's_moment_μB": 0.0, "guest's_Hirshfeld_moment_μB": 0.46, "highest_filled_level": {"over_the_film's_valence_edge_eV": 1.48, "share_on_the_guest": 0.51}, "lowest_empty_level": {"over_the_film's_valence_edge_eV": 2.5, "share_on_the_guest": 0.4}, "film's_strain_energy_eV": 10.04, "atoms_within_3.6_Å_of_the_guest_xyz": "O 1.05 0.97 -1.19; N -1.62 0.42 -0.96; N 0.53 0.65 1.75; Si -1.17 0.94 1.96; O -0.19 -1.32 -2.24; Si -1.50 -1.74 1.29; Si -1.61 -0.49 -2.37; N -1.57 2.34 0.77; Si -2.30 1.94 -0.71; Si 2.32 0.70 -2.11; N -1.35 -3.04 0.00; Si 1.94 1.08 2.59; N 1.54 -2.87 -1.09; Si 1.26 -2.00 -2.56"}, "hops": [{"top_eV": 3.34, "neighbours_at_the_top_Å": "O 1.86, N 1.93, N 1.95, O 2.61, Si 2.64", "next_site_eV": 2.4, "neighbours_there_Å": "O 1.88, N 2.03, N 2.04, O 2.30, Si 2.40, N 2.55, N 2.89", "guest_moves_Å": 1.6, "film's_largest_move_Å": 2.5, "lesser_sites_passed": 2}, {"top_eV": 2.89, "neighbours_at_the_top_Å": "N 1.90, O 2.25, N 2.50, O 2.62, O 2.81, Si 3.22", "next_site_eV": 0.66, "neighbours_there_Å": "O 1.79, N 1.98, O 2.47, Si 2.49, Si 2.69", "guest_moves_Å": 3.2, "film's_largest_move_Å": 1.6, "lesser_sites_passed": 2}, {"top_eV": 2.94, "neighbours_at_the_top_Å": "N 1.96, O 2.11, O 2.18, O 2.27, N 2.52, O 2.67", "next_site_eV": 1.76, "neighbours_there_Å": "O 1.79, N 1.86, N 2.26, O 2.36, Si 2.51", "guest_moves_Å": 6.0, "film's_largest_move_Å": 2.3, "lesser_sites_passed": 6}, {"top_eV": 1.57, "neighbours_at_the_top_Å": "N 1.97, O 2.24, O 2.25, N 2.53, O 2.66", "next_site_eV": 1.33, "neighbours_there_Å": "O 1.82, O 1.88, N 1.90, Si 2.63, O 2.80", "guest_moves_Å": 2.2, "film's_largest_move_Å": 1.4, "lesser_sites_passed": 5}, {"top_eV": 2.13, "neighbours_at_the_top_Å": "O 1.83, N 2.00, O 2.38, O 2.53, N 2.55", "next_site_eV": 1.28, "neighbours_there_Å": "O 1.75, O 1.80, N 1.92, N 2.21", "guest_moves_Å": 1.7, "film's_largest_move_Å": 2.2, "lesser_sites_passed": 1}, {"top_eV": 2.25, "neighbours_at_the_top_Å": "O 1.75, O 1.83, O 1.98, O 2.30, Si 2.51", "next_site_eV": 1.68, "neighbours_there_Å": "O 1.75, O 1.75, O 1.76, Si 2.57", "guest_moves_Å": 1.9, "film's_largest_move_Å": 1.2, "lesser_sites_passed": 1}], "film's_bonds_changed_at_the_end": {"broken": {"Si–N": 1, "Si–O": 6, "Si–Si": 2}, "made": {"Si–N": 3, "Si–O": 4, "Si–Si": 1}}, "lasting_change_in_the_film_eV": -4.51}}}, "doubts": ["Some of these results are doubtful; see the notes after them."], "notes_on_the_results": {"doubts": ["At the highest top in cell 2, the state in r²SCAN, r²SCAN+rVV10, HSE06 and DD-PBE0 has opposite spins on different atoms, but the structure was found without spin.", "In cell 2 the single points put the barrier far from the search's own, so an electronic state probably differs."]}, "run_times": ["further relaxations at one charge, in r²SCAN at the searches' cutoff, in our DFT code, 2 runs (111 atoms): 85 to 153 s each on one H100.", "a stretch of the search for hops, in r²SCAN at the searches' cutoff, in our DFT code, 6 runs (111 atoms): 407 to 4,217 s each on one H100.", "bands that could complete a lower chain, in r²SCAN at the searches' cutoff, in our DFT code, 3 runs (111 atoms): 48 to 103 s each on one H100.", "single points in r²SCAN, with the search for lower states, in our DFT code, 6 runs (110 to 111 atoms): 137 to 1,124 s each on 8 vCPUs (AMD EPYC 9755).", "single points in r²SCAN, then r²SCAN+rVV10, then PBEsol, with the search for lower states, in our DFT code, 4 runs (111 atoms): 154 to 488 s each on 8 vCPUs (AMD EPYC 9755).", "single points in HSE06, then DD-PBE0, with the search for lower states, in our DFT code, 4 runs (111 atoms): 29 to 47 s each on one H100.", "relaxations of the film with the guest taken out, in r²SCAN at the searches' cutoff, in our DFT code, 2 runs (110 atoms): 293 to 308 s each on 4 vCPUs (AMD EPYC 9755).", "searches for saddles and their ends with a learned potential, and not DFT, 2 runs (111 atoms): 615 to 636 s each on one shared H100.", "saddles from proposed paths, in r²SCAN at the searches' cutoff, in our DFT code (111 atoms): 243 s on one H100."]}